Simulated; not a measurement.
{"formula": "Zr2Ru5SiB2", "space_group": "P4/mbm", "property": "Bader charges", "method": {"name": "r²SCAN, with Bader's analysis of the density", "program": "our DFT code", "known_error": "In our tests on over 100 crystals, our DFT code's and VASP's mean charges of an element differed by 0.01 e in the median, and by about 0.3 e at most, in perchlorates, where our DFT code's match a calculation with all the electrons."}, "notes": ["Sites are numbered by element in the order of the structure's list, and are given only where an element's atoms differ by 0.05 e or more.", "A Bader charge is not an oxidation state: in a salt it's usually smaller, and in an alloy it also counts how the atoms share the space.", "Our own script averages the atoms' charges, and gives any maximum of the density on a bond between two like atoms of a non-metal or metalloid to those atoms.", "Electrons between the atoms, as in an electride, count as an atom's unless the density has a maximum there."], "values": {"mean_charges_e": {"Zr": 1.69, "Ru": -0.59, "Si": 0.33, "B": -0.37}, "charges_of_unlike_sites_e": {"Ru1": -0.52, "Ru2": -0.61}, "mean_basin_volumes_Å3": {"Zr": 12.0, "Ru": 15.8, "Si": 11.9, "B": 7.7}}, "structure": {"cell": {"a": 9.274, "c": 3.034}, "sites": [["Zr", "4g", 0.1754, 0.6754, 0], ["Ru", "2c", 0, 0.5, 0.5], ["Ru", "8j", 0.0688, 0.2115, 0.5], ["Si", "2a", 0, 0, 0], ["B", "4g", 0.3759, 0.8759, 0]], "relaxed_in": "r²SCAN", "starting_structure": "a calculated one from the Alexandria database"}, "ground_state": {"method": "r²SCAN", "program": "our DFT code", "energy_above_hull_meV_per_atom": 0, "magnetic_order": "none"}, "run_times": {"this_property": ["Our DFT code, r²SCAN single point with Bader charges (20 atoms, 352 k-points): 23 s on 16 vCPUs (AMD EPYC)."]}}